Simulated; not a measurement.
{"formula": "Ti4AgZn5", "space_group": "P4/mmm", "property": "electric field gradients and quadrupole couplings", "method": {"name": "r²SCAN", "program": "dft", "known_error": "In our tests on 74 crystals, none a known magnet or with a U, 83 quadrupole couplings lay typically 10% from the measured ones, but small ones can be far off, and in four salts with nearly degenerate d orbitals Fe's Mössbauer splittings were mostly 1.6 to 3 times too large."}, "notes": ["The gradients are for atoms at rest. Vzz is the tensor's principal value of largest size. A coupling is the size of eQVzz/h, for the isotope's tabulated quadrupole moment Q (Stone, IAEA, INDC(NDS)-0833, 2021). A site's number counts its element's sites in the structure's order.", "The gradients are those of the magnetic state, whose order, uneven filling of the orbitals or slight distortion can give a site a gradient or an asymmetry that the structure's symmetry forbids. Where it makes a site's atoms differ, the largest is given. An NQR line leaves out the hyperfine field of that order, which would split it.", "The remaining notes are on the crystal's structure and ground state.", "r²SCAN can give a metal moments that are too large, or that the real one lacks, and can choose the wrong order."], "caution": "Some of these results are doubtful; see the notes after them.", "values": {"sites": {"Ti1": {"Vzz_1e21_V_per_m2": 1.5, "asymmetry": 0.0, "isotope": "49Ti", "quadrupole_coupling_size_MHz": 8.97, "highest_NQR_line_MHz": 1.92}, "Ti2": {"Vzz_1e21_V_per_m2": 1.74, "asymmetry": 0.0, "isotope": "49Ti", "quadrupole_coupling_size_MHz": 10.4, "highest_NQR_line_MHz": 2.23}, "Ag": {"Vzz_1e21_V_per_m2": 2.48, "asymmetry": 0.0}, "Zn1": {"Vzz_1e21_V_per_m2": -4.42, "asymmetry": 0.0, "Vzz_axis": "along c", "isotope": "67Zn", "quadrupole_coupling_size_MHz": 13.1, "highest_NQR_line_MHz": 3.92}, "Zn2": {"Vzz_1e21_V_per_m2": -1.58, "asymmetry": 0.0, "Vzz_axis": "along c", "isotope": "67Zn", "quadrupole_coupling_size_MHz": 4.67, "highest_NQR_line_MHz": 1.4}, "Zn3": {"Vzz_1e21_V_per_m2": -4.75, "asymmetry": 0.0, "Vzz_axis": "along c", "isotope": "67Zn", "quadrupole_coupling_size_MHz": 14.0, "highest_NQR_line_MHz": 4.2}}}, "structure": {"cell": {"a": 2.822, "c": 19.361}, "sites": [["Ti", "2g", 0, 0, 0.2003], ["Ti", "2g", 0, 0, 0.4004], ["Ag", "1a", 0, 0, 0], ["Zn", "1d", 0.5, 0.5, 0.5], ["Zn", "2h", 0.5, 0.5, 0.0997], ["Zn", "2h", 0.5, 0.5, 0.3001]], "relaxed_in": "r²SCAN", "starting_structure": "a calculated one from the Alexandria database"}, "ground_state": {"method": "r²SCAN", "program": "dft", "energy_above_hull_meV_per_atom": 25, "magnetic_order": "antiferromagnetic"}, "notes_on_the_results": {"notes": ["At Ti1, Ti2 and Ag, a coarser mesh of k-points may change the gradient by up to a quarter, or by 0.04 × 10²¹ V/m² where it is small.", "The remaining notes are on the crystal's structure and ground state.", "The crystal's relaxation moved far from the starting structure."]}, "run_times": {"this_property": ["r²SCAN single point with electric field gradients, 2 runs (20 atoms, spin-polarised): 81 s (324 k-points) and 2.0 min (648 k-points) on 16 vCPUs (AMD EPYC)."]}}